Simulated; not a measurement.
{"formula": "Sr3AlAs3", "space_group": "Cmce", "property": "self-trapping of a carrier as a small polaron", "of": {"carrier": "hole"}, "method": {"name": "r²SCAN+rVV10 supercell at one k-point, searched from several distortions in PBEsol, with the carrier's self-interaction avoided by taking its energy from an orbital of the distorted, neutral cell and its forces from a run with a twentieth of it, and corrected for the cell's size", "program": "VASP 6.6.1, with our DFT code for the permittivities, and pydefect 0.10.1 for the correction", "known_error": "In 34 cases in oxides and halides, of which only three were free holes, it agreed with measurement on whether a carrier traps itself."}, "notes": ["A starting distortion around a single atom was calculated for As, and for no other element.", "Only a few of the crystal's bonds and sites were distorted, so a trap elsewhere isn't ruled out.", "The remaining notes are on the crystal's structure and ground state.", "The gap in r²SCAN+rVV10 is typically 20 to 30% too narrow, by our tests."], "caution": "The crystal's structure or ground state is in some doubt; see the notes after the results.", "structure": {"cell": {"a": 19.129, "b": 6.564, "c": 12.688}, "sites": [["Sr", "8f", 0, 0.174, 0.1512], ["Sr", "16g", 0.1769, 0.1877, 0.8687], ["Al", "8d", 0.4153, 0, 0], ["As", "8f", 0, 0.2096, 0.3976], ["As", "16g", 0.1586, 0.2042, 0.6201]], "relaxed_in": "r²SCAN+rVV10", "starting_structure": "a measured one from the Crystallography Open Database"}, "values": {"trapping_energy_eV": 0.0}, "ground_state": {"method": "r²SCAN+rVV10", "program": "our DFT code", "energy_above_hull_meV_per_atom": 0, "magnetic_order": "none"}, "notes_on_the_results": {"notes": ["The supercell has 56 atoms, and its images lie 10.1 Å apart. In that cell, at one mean-value k-point, away from Γ, VASP relaxed two starting distortions with PBEsol, and then with r²SCAN+rVV10 the lowest that stayed localised. In r²SCAN+rVV10, at that k-point, the undistorted cell's highest filled orbital is 86% on As and 13% on Sr, counting only what lies within spheres about the atoms.", "No self-trapped hole was found. Held on a pair of As that were 4.08 Å apart, it costs 0.16 eV more than a free hole at the valence-band top, and is on the verge of spreading out. So the trapping energy is given as 0. A large polaron, wider than the cell, isn't ruled out.", "The remaining notes are on the crystal's structure and ground state.", "Learned potentials relaxed some other structures of this formula and put them higher, and DFT didn't calculate them, so one may still be lower."]}, "run_times": {"this_property": ["Our DFT code, r²SCAN single point (28 atoms, 12 k-points): 18 s on 4 vCPUs (AMD EPYC).", "Our DFT code, r²SCAN single point (28 atoms, 48 k-points): 16 s on 16 vCPUs (AMD EPYC).", "Our DFT code, r²SCAN single point with band energies (28 atoms, 12 k-points, bands at 31 k-points): 17 s on 16 vCPUs (AMD EPYC).", "Our DFT code, r²SCAN single point with band energies (28 atoms, 12 k-points, bands at 4 k-points): 22 s on 4 vCPUs (AMD EPYC).", "Our DFT code, r²SCAN DFPT Γ-point phonons, permittivity and Born charges with their ground state (28 atoms, 45 k-points, further k-points of its own for the field's response): 18 min on 16 vCPUs (AMD EPYC).", "pydefect, finite-size charge corrections, 3 runs: 3 to 5 s each on 4 vCPUs (AMD EPYC), summing to 12 s."]}}